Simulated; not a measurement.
{"formula": "ScSe2Br2", "space_group": "P-1", "property": "effective masses", "method": {"name": "r²SCAN+rVV10 without spin–orbit coupling or phonons, as the bare bands' conductivity masses, averaged over each edge's carriers at 300 K", "program": "The DFT code and BoltzTraP2 26.3.1"}, "notes": ["A carrier's mass is the harmonic mean over directions.", "The distance to the next band is the least at one k-point, among the states within 0.1 eV of the edge.", "Coordinates of k are in the reciprocal axes of the conventional cell.", "The remaining notes are on the crystal's structure and ground state.", "The gap in r²SCAN+rVV10 is typically 20 to 30% too narrow, by our tests."], "caution": "Some of these results are doubtful; see the notes after them.", "values": {"electron_mass_mₑ": 3.3, "electron_masses_by_direction_mₑ": {"at 9° from c": 1.7, "at 10° from a": 4.3, "at 8° from the normal to the ac plane": 15}, "electron_mass_within_layers_mₑ": 4.8, "electron_density_of_states_mass_mₑ": 5.3, "effective_density_of_conduction_states_at_300_K_per_cm3": 3e+20, "conduction_bottom_at": "near k = (0.17, 0.47, −0.04)", "distance_to_the_next_conduction_band_eV": 1.07, "hole_mass_mₑ": 4.9, "hole_masses_by_direction_mₑ": {"at 5° from c": 2.1, "at 13° from a": 9.8, "at 10° from the normal to the ac plane": 24}, "hole_mass_within_layers_mₑ": 7.1, "hole_density_of_states_mass_mₑ": 9.1, "effective_density_of_valence_states_at_300_K_per_cm3": 6.9e+20, "valence_top_at": "zone-boundary point k = (0.5, 0, −0.5)", "distance_to_the_next_valence_band_eV": 0.36}, "structure": {"cell": {"a": 6.901, "b": 7.401, "c": 7.736, "alpha": 58.3, "beta": 85.88, "gamma": 62.57}, "sites": [["Sc", "2i", 0.1605, 0.1776, 0.4961], ["Se", "2i", 0.0705, 0.3073, 0.795], ["Se", "2i", 0.2397, 0.552, 0.4205], ["Br", "2i", 0.1539, 0.7707, 0.7568], ["Br", "2i", 0.4106, 0.1069, 0.2414]], "relaxed_in": "r²SCAN+rVV10", "starting_structure": "a calculated one from the Alexandria database"}, "ground_state": {"method": "r²SCAN+rVV10", "program": "dft", "energy_above_hull_meV_per_atom": 90, "magnetic_order": "none"}, "notes_on_the_results": {"on_the_method": {"known_error": "We have no test on bands as narrow as its electrons' and holes', whose masses depend strongly on the functional, and whose real carriers often hop as small polarons."}}, "run_times": {"this_property": ["r²SCAN+rVV10 single point with band energies, 5 runs (10 atoms, 36 k-points): from 11 s (bands at 267 k-points) to 27 s (bands at 320 k-points) on 16 vCPUs (Intel Xeon), summing to 84 s.", "r²SCAN+rVV10 single point with band energies (10 atoms, 36 k-points, bands at 1 k-point): 9 s on 4 vCPUs (Intel Xeon).", "BoltzTraP2, band interpolation and Boltzmann transport (10 atoms, 3 bands, 635 irreducible k-points): 6 s on 4 vCPUs (AMD EPYC).", "Together these used 23 vCPU-minutes."]}}